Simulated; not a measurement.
{"material": "Pca2₁ HfO₂(110) on Pm-3m RuAl(110)", "what": "A dielectric film's permittivity, and the inverse capacitance of its ideal interface, calculated in r²SCAN+rVV10", "check_against_measurements": "The interface capacitance from this method failed its check against measurements, so it is only an ideal, abrupt interface's and shouldn't be taken for a real device's. On six measured capacitors it did worse than guessing, being about 60 m²/F too low for two of amorphous Al₂O₃, for which sapphire stood in, and from 7 too low to 9 too high for the others. The permittivities were far better than guessing, but also missed the bars that were set beforehand: the static one through a few crystals with soft modes, and the electronic one narrowly.", "cell": {"method": "Both lattices are from r²SCAN+rVV10 in VASP, and the electrode is strained to fit the film. This is the pair's smallest fit, whose faces needn't be those that would grow. The learned potential PET-MAD, with D3's dispersion, relaxed 32 placings and chose the endings and how the two lie. r²SCAN+rVV10 in our DFT code then relaxed the stack to 0.01 eV/Å, within any symmetry that it nearly had, and with the electrode's last 3 Å held where that potential left it. The DFT runs have no spin. It wasn't searched for unstable modes, and nothing tests whether the two would react.", "film": {"bulk_lattice_lengths_A": [5.223, 5.015, 5.037], "atoms": 72, "thickness_between_outer_atoms_A": 20.2, "plane_at_the_interface_before_relaxing": "2 Hf and 3 O"}, "electrode": {"bulk_lattice_lengths_A": [2.979, 2.979, 2.979], "atoms": 30, "thickness_between_outer_atoms_A": 8.8, "plane_at_the_interface_before_relaxing": "3 Ru and 3 Al", "strain_in_the_plane": "−0.8% and −2.4%"}, "shortest_distance_across": "1.98 Å, from the electrode's Al to the film's O"}, "definitions": "The permittivity is along the film's normal. For a film of thickness t, 1/C per area is t/(ε ε₀) plus this one interface's inverse capacitance, and a capacitor's other interface adds its own. t counts from where the film would begin if all its atoms had the density of its middle, and each Å by which that plane is moved into the film adds 11.29/ε m²/F. A negative value only means that the film acts thinner than t. The added oxide thickness is the same quantity in Å of SiO₂. The electrode's imperfect screening is included. A small part of that, the Fermi level's rise within its bands, was worked out from its levels outside the program. Here t counts from 1.15 Å above the electrode's highest atom. Our DFT code's own output counts t from the input's dielectric_boundary, midway between the two sides, and lacks that small part, so it prints another value.", "with_relaxed_ions": {"method": "r²SCAN+rVV10, on 5×4 k-points with 0.15 eV of Gaussian smearing. A charged sheet over the film draws in 3×10¹² electrons per cm², and the values come from a straight line through the potential's change in the film. The ions relax in its field, at 0 K, with the film free along its normal and in shear but clamped in its plane. Constant forces cancel those that the first relaxation left.", "program": "Our DFT code (PAW, 500 eV)", "known_error": "The permittivity was a median of 4% from measurements at room temperature, on 39 crystals, but four of the five measured above 30 came out 18 to 110% too high. The inverse capacitance failed its check, and in trials on about 40 stacks a thicker film, a tighter relaxation or an electrode's finer k-mesh moved it by up to 0.8 m²/F, but for one that then fell into another structure.", "errors_from_the_lines_bend_and_any_leak_alone": {"permittivity": 0.05, "inverse_capacitance_m2_per_F": 0.01}, "static_permittivity": 20.8, "inverse_interface_capacitance_m2_per_F": 0.5, "added_oxide_thickness_A": 0.2}, "with_frozen_ions": {"method": "r²SCAN+rVV10, on 5×4 k-points with 0.15 eV of Gaussian smearing. A charged sheet over the film draws in 3×10¹² electrons per cm², and the values come from a straight line through the potential's change in the film. The ions are frozen.", "program": "Our DFT code (PAW, 500 eV)", "known_error": "The permittivity was 5% too high on average, against 36 measured crystals. This inverse capacitance wasn't compared with measurements. A k-mesh twice as fine moved it by up to 0.3 m²/F on ten electrodes. VASP repeated it within 0.5 on five of the six stacks that had a value in both codes.", "errors_from_the_lines_bend_and_any_leak_alone": {"permittivity": 0.008, "inverse_capacitance_m2_per_F": 0.05}, "electronic_permittivity": 4.78, "inverse_interface_capacitance_m2_per_F": -0.4, "added_oxide_thickness_A": -0.1}, "bulk_crystal": {"method": "The dielectric response of the film's bulk crystal in r²SCAN+rVV10, along the film's normal, at 0 K and in a fixed cell", "program": "our DFT code", "known_error": "Against measurements, the electronic value was 5% too high on average (41 crystals). The static one was a median of 5% off (43), but up to 60% too high where a mode is soft, and over three times too high in rutile.", "pressure_at_this_lattice_GPa": 0.8, "static_permittivity": 20.6, "electronic_permittivity": 4.78}, "structure": {"about": "As relaxed above. The first 72 atoms are the film's.", "cell_in_the_plane_A": [[5.037, 0.0], [0.0, 7.24]], "symbols": "O O O Hf Hf O O Hf Hf O O O O O O Hf Hf O O Hf Hf O O O O O O Hf Hf O O Hf Hf O O O O O O Hf Hf O O Hf Hf O O O O O O Hf Hf O O Hf Hf O O O O O O Hf Hf O O Hf Hf O O O Ru Al Ru Al Ru Al Ru Al Ru Al Ru Al Ru Al Ru Al Ru Al Ru Al Ru Al Ru Al Ru Al Ru Al Ru Al", "positions_A": "1.18 7.11 36.95; 3.37 4.25 36.92; 3.79 7.01 36.77; -0.01 1.45 36.51; 4.94 5.35 36.48; 0.81 3.35 36.40; 3.22 1.85 35.63; 2.49 7.14 35.20; 2.52 3.69 35.18; 1.24 5.46 34.85; 0.70 1.04 34.75; 3.78 5.40 34.74; 1.24 3.31 33.38; 3.18 0.49 33.33; 3.76 3.23 33.26; 0.00 5.01 33.07; 4.99 1.57 32.91; 0.66 6.84 32.46; 3.19 5.34 32.03; 2.49 3.40 31.55; 2.49 7.14 31.42; 1.23 1.73 31.23; 0.67 4.44 31.17; 3.75 1.62 31.14; 1.23 6.79 29.74; 3.17 3.96 29.71; 3.75 6.68 29.62; -0.03 1.26 29.46; -0.03 5.01 29.34; 0.65 3.07 28.83; 3.17 1.57 28.41; 2.49 6.86 27.90; 2.49 3.37 27.78; 1.23 5.20 27.62; 0.65 0.67 27.55; 3.75 5.08 27.52; 1.23 3.02 26.11; 3.17 0.19 26.08; 3.75 2.91 26.00; -0.03 4.73 25.85; -0.03 1.24 25.72; 0.65 6.53 25.21; 3.17 5.04 24.80; 2.49 3.09 24.29; 2.49 6.84 24.15; 1.23 1.42 24.00; 0.65 4.14 23.93; 3.75 1.31 23.89; 1.23 6.49 22.49; 3.17 3.67 22.46; 3.75 6.37 22.39; -0.03 0.96 22.22; -0.03 4.71 22.10; 0.65 2.76 21.59; 3.16 1.26 21.19; 2.48 6.56 20.66; 2.49 3.07 20.56; 1.22 4.89 20.37; 0.65 0.36 20.29; 3.74 4.79 20.27; 1.25 2.70 18.89; 3.19 7.10 18.84; 3.75 2.62 18.83; 4.99 4.42 18.57; 4.99 0.94 18.45; 0.64 6.22 17.91; 3.20 4.73 17.46; 2.46 2.79 17.14; 2.43 6.59 16.93; 1.21 1.13 16.77; 0.64 3.73 16.73; 3.68 1.06 16.71; 2.16 6.10 6.00; 4.67 6.10 6.03; 3.83 4.89 8.13; 2.99 0.07 8.11; 2.16 6.10 10.23; 4.69 6.12 10.24; 3.86 4.90 12.33; 3.03 0.10 12.32; 2.07 6.05 14.33; 4.57 6.11 14.44; 3.84 1.28 6.00; 1.31 1.28 6.03; 0.47 0.07 8.13; 4.67 2.48 8.11; 3.85 1.29 10.24; 1.33 1.27 10.25; 0.49 0.09 12.43; 4.66 2.48 12.46; 3.68 1.29 14.60; 1.13 1.22 14.79; 0.48 3.69 6.00; 2.99 3.69 6.03; 2.15 2.48 8.13; 1.31 4.89 8.11; 0.44 3.67 10.22; 2.96 3.67 10.26; 2.12 2.45 12.41; 1.31 4.84 12.25; 0.60 3.79 14.70; 3.09 3.70 14.33"}, "run_times": ["structure search with the learned potential PET-MAD and D3 (102 atoms): 178 s on 16 vCPUs (Intel Xeon).", "r²SCAN+rVV10 relaxation of the stack in our DFT code (102 atoms): 375 s on 16 vCPUs (AMD EPYC).", "r²SCAN+rVV10 gating of the stack with frozen ions in our DFT code (102 atoms): 623 s on 16 vCPUs (AMD EPYC).", "r²SCAN+rVV10 gating of the stack with relaxed ions in our DFT code (102 atoms): 1,189 s on 32 vCPUs (AMD EPYC).", "r²SCAN+rVV10 dielectric response of the bulk crystal in our DFT code (12 atoms): 57 s on 16 vCPUs (AMD EPYC)."]}